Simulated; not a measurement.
{"formula": "Nb2O5", "space_group": "C2/c", "property": "band gap", "method": {"name": "HSE06, without phonons or spin–orbit coupling, but for the values that name the coupling", "program": "dft", "known_error": "In our tests on 35 oxides of early transition metals to which it gave over 4 eV, HSE06's gap was always wider than the measured one, mostly an edge of absorption, by 1.0 eV on average."}, "notes": ["HSE06's band edges were sought on its k-mesh, at points where the ground state's bands lie at or near their edges, and where its own levels pointed to a narrower gap. So a place that symmetry doesn't fix is usually taken from those bands, and is only rough.", "Coordinates of k are in the reciprocal axes of the conventional cell."], "values": {"band_gap_eV": 4.07, "gap_type": "indirect", "valence_top_at": "Γ", "conduction_bottom_at": "near k = (0.75, 0, −0.37)", "least_direct_gap_eV": 4.22, "least_direct_gap_at": "near k = (0.78, 0, −0.25)", "band_gap_with_spin_orbit_eV": 4.07}, "measured": ["Measured on Nb2O5 (U3O8 type): band gap 3.3 eV.", "Measured on Nb2O5 (orthorhombic, Pbam): band gap 3.5 eV.", "Measured on Nb2O5 (phase not stated): band gap 3.4 eV (approximate)."], "structure": {"cell": {"a": 12.795, "b": 4.893, "c": 5.578, "beta": 104.56}, "sites": [["Nb", "8f", 0.1403, 0.2423, 0.251], ["O", "4e", 0, 0.1057, 0.25], ["O", "8f", 0.1099, 0.4453, 0.9733], ["O", "8f", 0.2055, 0.07, 0.628]], "relaxed_in": "r²SCAN", "starting_structure": "a measured one from the Crystallography Open Database"}, "ground_state": {"method": "r²SCAN", "program": "dft", "energy_above_hull_meV_per_atom": 0, "band_gap_eV": 3.05, "magnetic_order": "none"}, "notes_on_the_results": {"notes": ["Spin–orbit coupling doesn't change the gap in r²SCAN on this structure, and so is taken not to change HSE06's."]}, "run_times": {"this_property": ["HSE06 single point with band energies (14 atoms, 36 k-points, bands at 5 k-points): 38 s on 16 vCPUs (Intel Xeon).", "r²SCAN+SOC single point with band energies (14 atoms, 60 k-points, with a search for the band edges): 3.9 min on 16 vCPUs (AMD EPYC).", "Together these used 73 vCPU-minutes.", "Of these, the runs added for a study of the band edges with spin–orbit coupling used 63 vCPU-minutes."]}}